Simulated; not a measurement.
{"formula": "BaFe2(P2O7)F2", "space_group": "Pmmn", "property": "Raman spectrum", "method": {"name": "harmonic modes at Γ, from force constants by displacements in r²SCAN+U", "program": "The DFT code, with our own scripts for the modes and their symmetries", "known_error": "In our tests on 11 magnets with a gap, ten of them with a U, half of 62 measured Raman lines were met within 1.2%, and nine in ten within 3.8%."}, "notes": ["Only a few kinds of bond are examined in naming a mode's motion, so it may also stretch others.", "Scattering by magnons is left out.", "The remaining notes are on the crystal's structure and ground state.", "In our tests on oxides, the gap in r²SCAN with a U missed measured ones by 0.5 eV on average, and was about as often too wide as too narrow.", "r²SCAN+U can choose the wrong magnetic order, or give one to a crystal that really has none."], "structure": {"origin_choice": 2, "cell": {"a": 6.888, "b": 11.848, "c": 4.595}, "sites": [["Ba", "2a", 0.25, 0.25, 0.3913], ["Fe", "4c", 0, 0, 0], ["P", "4e", 0.25, 0.6257, 0.5134], ["O", "2b", 0.25, 0.75, 0.3702], ["O", "4e", 0.25, 0.5476, 0.2521], ["O", "8g", 0.0657, 0.6167, 0.6925], ["F", "4e", 0.25, 0.1135, 0.8688]], "relaxed_in": "r²SCAN+U (U = 2.5 eV on Fe)", "starting_structure": "a measured one from the Crystallography Open Database"}, "values": {"lines_allowed_by_symmetry": 36, "strongest_line_cm-1": null, "strongest_line_percent_of_area": null, "strongest_line_efficiency_1e-9_per_cm_per_sr": null, "total_efficiency_1e-9_per_cm_per_sr": null, "lines": [{"frequency_cm-1": 57, "symmetry": "Ag", "kinetic_energy_and_motion": "Ba 99%"}, {"frequency_cm-1": 83, "symmetry": "B2g", "kinetic_energy_and_motion": "Ba 78%"}, {"frequency_cm-1": 103, "symmetry": "B3g", "kinetic_energy_and_motion": "Ba 93%"}, {"frequency_cm-1": 112, "symmetry": "B3g", "kinetic_energy_and_motion": "O 61%, F 22%; turns P₂O₇ groups"}, {"frequency_cm-1": 134, "symmetry": "Ag", "kinetic_energy_and_motion": "O 65%, P 20%; shifts P₂O₇ groups"}, {"frequency_cm-1": 156, "symmetry": "B2g", "kinetic_energy_and_motion": "O 74%"}, {"frequency_cm-1": 163, "symmetry": "B3g", "kinetic_energy_and_motion": "O 49%, F 30%, P 20%"}, {"frequency_cm-1": 176, "symmetry": "B1g", "kinetic_energy_and_motion": "F 52%, O 48%"}, {"frequency_cm-1": 182, "symmetry": "B3g", "kinetic_energy_and_motion": "F 60%, O 22%, P 17%"}, {"frequency_cm-1": 182, "symmetry": "B2g", "kinetic_energy_and_motion": "F 67%, O 32%"}, {"frequency_cm-1": 183, "symmetry": "Ag", "kinetic_energy_and_motion": "F 85%"}, {"frequency_cm-1": 192, "symmetry": "B1g", "kinetic_energy_and_motion": "O 58%, F 35%; bends P₂O₇ groups"}, {"frequency_cm-1": 232, "symmetry": "B1g", "kinetic_energy_and_motion": "O 67%, P 23%; turns P₂O₇ groups"}, {"frequency_cm-1": 236, "symmetry": "B2g", "kinetic_energy_and_motion": "O 70%, P 19%"}, {"frequency_cm-1": 247, "symmetry": "Ag", "kinetic_energy_and_motion": "O 61%, F 24%, P 15%; bends P₂O₇ groups"}, {"frequency_cm-1": 266, "symmetry": "B2g", "kinetic_energy_and_motion": "O 76%, F 18%"}, {"frequency_cm-1": 268, "symmetry": "B3g", "kinetic_energy_and_motion": "F 83%"}, {"frequency_cm-1": 279, "symmetry": "Ag", "kinetic_energy_and_motion": "F 69%, O 28%"}, {"frequency_cm-1": 350, "symmetry": "Ag", "kinetic_energy_and_motion": "O 82%; bends P₂O₇ groups"}, {"frequency_cm-1": 397, "symmetry": "B3g", "kinetic_energy_and_motion": "O 80%, P 20%; bends P₂O₇ groups"}, {"frequency_cm-1": 453, "symmetry": "B1g", "kinetic_energy_and_motion": "O 89%; bends P₂O₇ groups"}, {"frequency_cm-1": 494, "symmetry": "B3g", "kinetic_energy_and_motion": "O 71%, P 29%; bends P₂O₇ groups"}, {"frequency_cm-1": 494, "symmetry": "B2g", "kinetic_energy_and_motion": "O 98%; bends P₂O₇ groups"}, {"frequency_cm-1": 497, "symmetry": "Ag", "kinetic_energy_and_motion": "O 86%; bends P₂O₇ groups"}, {"frequency_cm-1": 560, "symmetry": "B1g", "kinetic_energy_and_motion": "O 81%, P 19%; bends P₂O₇ groups"}, {"frequency_cm-1": 573, "symmetry": "B3g", "kinetic_energy_and_motion": "O 74%, P 24%; bends P₂O₇ groups"}, {"frequency_cm-1": 596, "symmetry": "Ag", "kinetic_energy_and_motion": "O 82%, P 18%; bends P₂O₇ groups"}, {"frequency_cm-1": 601, "symmetry": "B2g", "kinetic_energy_and_motion": "O 80%, P 19%; bends P₂O₇ groups"}, {"frequency_cm-1": 725, "symmetry": "Ag", "kinetic_energy_and_motion": "P 52%, O 48%; stretches P–O symmetrically"}, {"frequency_cm-1": 1001, "symmetry": "B3g", "kinetic_energy_and_motion": "O 76%, P 24%; stretches P–O"}, {"frequency_cm-1": 1018, "symmetry": "B3g", "kinetic_energy_and_motion": "O 98%; stretches P–O"}, {"frequency_cm-1": 1059, "symmetry": "Ag", "kinetic_energy_and_motion": "O 81%, P 19%; stretches P–O symmetrically"}, {"frequency_cm-1": 1099, "symmetry": "B3g", "kinetic_energy_and_motion": "O 58%, P 42%; stretches P–O antisymmetrically"}, {"frequency_cm-1": 1103, "symmetry": "Ag", "kinetic_energy_and_motion": "O 57%, P 43%; stretches P–O antisymmetrically"}, {"frequency_cm-1": 1134, "symmetry": "B1g", "kinetic_energy_and_motion": "O 57%, P 43%; stretches P–O antisymmetrically"}, {"frequency_cm-1": 1142, "symmetry": "B2g", "kinetic_energy_and_motion": "O 56%, P 43%; stretches P–O antisymmetrically"}], "optical_modes_by_where_symmetry_allows_them": {"Raman": "11Ag + 6B1g + 8B2g + 11B3g", "infrared": "13B1u + 13B2u + 10B3u", "neither Raman nor infrared": "9Au"}}, "ground_state": {"method": "r²SCAN+U", "program": "dft", "energy_above_hull_meV_per_atom": 0, "magnetic_order": "antiferromagnetic"}, "notes_on_the_results": {"notes": ["The lines' areas aren't calculated. The DFT code gives a magnet's only in a GGA, and in PBEsol without a U this one has no gap, or almost none.", "A separate calculation of its harmonic spectrum, by frozen waves, found no imaginary mode at its own wavevectors."]}, "run_times": {"this_property": ["r²SCAN+U finite-difference Γ-point phonons with their ground state (56 atoms, 18 k-points, spin-polarised): 1.8 h on 16 vCPUs (AMD EPYC).", "PBEsol single point (56 atoms, 18 k-points, spin-polarised): 7 s on 16 vCPUs (AMD EPYC).", "Together these used 29 vCPU-hours."]}}